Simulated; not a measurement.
{"formula": "Cu2ZnSnSeS3", "space_group": "P1", "property": "surface energy and band edges", "of": {"face": "(0 1 -1)", "terminations": ["half a plane of Cu, with Se at 0.51 Å beneath it as cut", "half a plane of Cu, with S at 0.53 Å beneath it as cut"]}, "method": {"name": "r²SCAN on a slab", "program": "dft"}, "notes": ["The cut leaves half of one plane on each side, and a face that ends in a whole plane can have very different values.", "The cut breaks 4.5 Cu–S (2.29 to 2.30 Å), 4.5 Cu–Se (2.44 Å) and 3.0 Zn–S (2.35 Å) bonds per nm², for the two new faces together.", "The slab's two sides differ, so its energy and stress are their means, and any pair of numbers is in the order of the terminations.", "The slab is bare and stoichiometric. A learned potential (PET-OMat) chose its cut.", "The values leave out spin–orbit coupling.", "The remaining notes are on the crystal's structure and ground state.", "r²SCAN puts Cu's and Ag's filled d levels too high, so such a compound's gap is typically 0.6 to 1.1 eV too narrow, and can close."], "caution": "Some of these results are doubtful; see the notes after them.", "structure": {"cell": {"a": 5.484, "b": 5.479, "c": 6.722, "alpha": 114.16, "beta": 114.22, "gamma": 89.84}, "sites": [["Cu", "1a", 0, 0, 0], ["Cu", "1a", 0.2061, 0.736, 0.4715], ["Zn", "1a", 0.4732, 0.5179, 0.9916], ["Sn", "1a", 0.7311, 0.2601, 0.4845], ["Se", "1a", 0.5979, 0.1151, 0.7468], ["S", "1a", 0.1143, 0.6496, 0.7428], ["S", "1a", 0.3364, 0.3847, 0.2277], ["S", "1a", 0.8604, 0.8702, 0.2272]], "relaxed_in": "r²SCAN", "starting_structure": "a calculated one from the Materials Project", "slab": {"atoms": 80, "thickness_A": 24.5, "surface_cell": {"a": 6.71, "b": 10.26, "gamma": 77.4}}}, "values": {"mean_surface_energy_J_per_m2": null, "ionisation_energy_eV": null, "electron_affinity_eV": null}, "ground_state": {"method": "r²SCAN", "program": "dft", "energy_above_hull_meV_per_atom": 13, "magnetic_order": "none"}, "notes_on_the_results": {"notes": ["As cut, the slab seems to have an electric field inside, from a polar cut or from charge that passes between its sides, and it wasn't relaxed. Another termination of this face needn't have one. Such a field tilts a slab's levels, and makes its energy depend on its thickness. So its figures are unreliable, and none is given as a value."], "on_the_method": {"known_error": "None applies, since it gives no value."}}, "run_times": {"this_property": ["The learned potential PET-OMat, first guess at the structure, which DFT may not use (8 atoms): 6 s on 4 vCPUs (AMD EPYC).", "The learned potential PET-OMat, screening and relaxations of candidate slabs, 6 runs (at most 128 atoms): from 36 s (1 face) to 2.7 min (14 faces) on 16 vCPUs, summing to 7.8 min.", "r²SCAN single point, 40 runs: from 20 s (16 atoms, 105 k-points) to 12 min (80 atoms, 54 k-points, cell with vacuum) on 16 vCPUs (AMD EPYC), summing to 98 min.", "r²SCAN single point, 8 runs: from 34 s (8 atoms, 210 k-points) to 42 s (24 atoms, 9 k-points, cell with vacuum) on 4 vCPUs (AMD EPYC), summing to 5.1 min.", "r²SCAN relaxation in a fixed cell, 6 runs (cell with vacuum): from 55 s (24 atoms, 16 k-points, 5 steps) to 2.1 min (40 atoms, 36 k-points, 5 steps) on 16 vCPUs (AMD EPYC), summing to 8.3 min.", "HSE06 single point with band energies (8 atoms, 100 k-points, bands at 2 k-points): 38 s on 16 vCPUs (AMD EPYC).", "r²SCAN single point with band energies, 2 runs (8 atoms, bands at 1 k-point): 22 s (100 k-points) and 32 s (160 k-points) on 4 vCPUs (AMD EPYC).", "HSE06 single point, 2 runs (24 atoms, 9 k-points, cell with vacuum): 9.5 to 9.9 min each on 16 vCPUs (AMD EPYC).", "Together these used 36 vCPU-hours.", "These runs were for 11 cuts of its faces together."]}}